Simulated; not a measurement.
{"formula": "TiTa3O6", "space_group": "R-3", "property": "lattice thermal conductivity", "of": {"temperature_K": 300}, "method": {"name": "the phonons' Boltzmann equation with three-phonon, four-phonon and isotope scattering, and wave-like tunnelling between branches, on forces from r²SCAN+U", "program": "The DFT code, phono3py 4.13 and FourPhonon 1.3, with our own scripts for the force constants", "known_error": "In our test of r²SCAN near 300 K on 44 crystals that are bonded in three dimensions, it lay typically 13% above single crystals' measured values and 50% above polycrystals', and one in ten was off by a factor of 2."}, "notes": ["The crystal is taken as perfectly ordered, and any mixing of its elements on one kind of site, as in a solid solution, would usually lower the conductivity, and greatly if their masses differ widely.", "The conductivity is a mean over directions, for the perfect lattice as it is at 0 K, whether or not that survives to this temperature.", "The force constants were fitted to the forces in 70 randomly displaced supercells, with Born charges found by perturbation theory with r²SCAN+U.", "The strongest bonds set the cubic forces' share, which says little of a loosely held atom.", "The carriers' medians are weighted by the heat that each mode carries, and that of the free path needn't be the product of the other two. These medians follow whichever modes still carry the heat, so more scattering can raise them.", "Branches are counted from the lowest at each wavevector.", "The phonons' mesh has 441 wavevectors, and a listed mode's share of the heat is that of all its equivalent wavevectors together. The modes nearest Γ also stand for the longer waves that the mesh misses, so their shares, and those of the lowest frequencies, depend on the mesh.", "Tunnelling between branches is in the conductivity, and is left out of the shares of the heat and of the medians.", "The grains' walls are taken to scatter every phonon. The values by axis within one grain have the bulk crystal's tunnelling.", "An element's sites are numbered in the order in which the structure lists them.", "Wavevectors q are in the reciprocal axes of the conventional cell.", "The values leave out spin–orbit coupling.", "The remaining notes are on the crystal's structure and ground state.", "In our tests on oxides, the gap in r²SCAN with a U missed measured ones by 0.5 eV on average, and was about as often too wide as too narrow."], "structure": {"cell": {"a": 7.911, "c": 14.429}, "sites": [["Ti", "6c", 0, 0, 0.2255], ["Ta", "18f", 0.0223, 0.2162, 0.4226], ["O", "18f", 0.0271, 0.2079, 0.6737], ["O", "18f", 0.0752, 0.2376, 0.1657]], "relaxed_in": "r²SCAN+U (U = 1.4 eV on Ti)", "starting_structure": "a guess, made by putting other elements into another crystal's structure, and relaxing or resizing it with learned potentials"}, "values": {"conductivity_W_per_m_K": 11, "conductivity_by_axis_W_per_m_K": {"a": 10, "b": 10, "c": 13}, "isotopically_pure_conductivity_W_per_m_K": 11, "conductivity_in_100_nm_grains_W_per_m_K": 5.0, "conductivity_by_axis_within_one_100_nm_grain_W_per_m_K": {"a": 4.5, "b": 4.5, "c": 5.9}, "frequency_below_which_heat_is_carried_in_100_nm_grains_cm-1": {"50%": 67, "90%": 173}, "percent_of_heat_by_the_lowest_three_branches_in_100_nm_grains": 81, "lattice_thermal_diffusivity_mm2_per_s": 4.5, "isochoric_heat_capacity_MJ_per_m3_K": 2.46, "heat_carriers": {"median_free_path_nm": 130, "median_speed_km_per_s": 3.1, "median_lifetime_ps": 36, "percent_of_heat_capacity_that_carries_half_the_heat": 0.57}, "frequency_below_which_heat_is_carried_cm-1": {"50%": 50, "90%": 98}, "percent_of_heat_by_frequency_cm-1": {"0 to 20": 9, "20 to 40": 30, "40 to 60": 24, "60 to 80": 18, "80 to 100": 10, "100 to 120": 2, "120 to 140": 1, "140 to 160": 1, "160 to 180": 2, "over 180": 4}, "percent_of_heat_by_branch": {"1": 42, "2": 26, "3": 23, "4": 1, "5": 1, "6": 1, "7 to 60": 6}, "modes_that_carry_the_most_heat": [{"branch": 1, "at": "q = (1/7, 0, 0)", "equivalent_wavevectors": 6, "frequency_cm-1": 19, "speed_km_per_s": 3.2, "lifetime_ps": 250, "percent_of_heat": 8.6}, {"branch": 3, "at": "q = (1/7, 0, 0)", "equivalent_wavevectors": 6, "frequency_cm-1": 38, "speed_km_per_s": 5.5, "lifetime_ps": 64, "percent_of_heat": 6.3}, {"branch": 1, "at": "q = (0, 1/7, 1/3)", "equivalent_wavevectors": 6, "frequency_cm-1": 29, "speed_km_per_s": 2.9, "lifetime_ps": 160, "percent_of_heat": 4.3}, {"branch": 2, "at": "q = (1/7, 0, 1/3)", "equivalent_wavevectors": 6, "frequency_cm-1": 32, "speed_km_per_s": 3.4, "lifetime_ps": 89, "percent_of_heat": 3.2}, {"branch": 2, "at": "q = (1/7, 0, 0)", "equivalent_wavevectors": 6, "frequency_cm-1": 24, "speed_km_per_s": 3.8, "lifetime_ps": 66, "percent_of_heat": 3.1}, {"branch": 1, "at": "q = (1/7, 0, 1/3)", "equivalent_wavevectors": 6, "frequency_cm-1": 27, "speed_km_per_s": 2.8, "lifetime_ps": 120, "percent_of_heat": 3.0}, {"branch": 3, "at": "q = (0, 1/7, 1/3)", "equivalent_wavevectors": 6, "frequency_cm-1": 57, "speed_km_per_s": 5.2, "lifetime_ps": 34, "percent_of_heat": 2.9}, {"branch": 3, "at": "q = (0, 0, 1/3)", "equivalent_wavevectors": 2, "frequency_cm-1": 43, "speed_km_per_s": 5.4, "lifetime_ps": 62, "percent_of_heat": 2.5}], "heat_capacity_weighted_anharmonic_linewidth_percent_of_frequency": 1.0, "cubic_forces_at_classical_thermal_displacements_percent_of_harmonic": 13, "four_phonon_percent_of_heat_carrying_phonons_scattering": 2, "tunnelling_percent_of_conductivity": 2}, "ground_state": {"method": "r²SCAN+U", "program": "dft", "energy_above_hull_meV_per_atom": 10, "magnetic_order": "none"}, "notes_on_the_results": {"notes": ["The conductivity would be 2% higher without four-phonon scattering, and unchanged in the relaxation-time approximation.", "Our own correction for the longest sound waves, which phono3py's mesh samples poorly, gives 16% of the conductivity.", "Tunnelling isn't calculated again for the mean values without four-phonon scattering, with one isotope of each element and in grains, but is held at 0.20 W/(m K).", "By the fitted force constants, the lowest optical mode at Γ is 112 cm⁻¹, moving the atoms mostly perpendicular to c, with 86% of its kinetic energy on Ta and 14% on O (13% on O2); and the lowest mode of the waves that double the cell, at q = (1/2, 0, 1/2), is 53 cm⁻¹, moving the atoms mostly perpendicular to c, with 83% of its kinetic energy on Ta and 11% on O.", "A separate calculation of its harmonic spectrum, by frozen waves, found no imaginary mode at its own wavevectors."]}, "run_times": {"this_property": ["Drawing of randomly displaced supercells: 3 s on 4 vCPUs (AMD EPYC).", "r²SCAN+U single point, 74 runs: from 11 s (60 atoms, 2×2×2 k-mesh) to 69 s (100 atoms, 16 k-points) on 16 vCPUs, summing to 38 min.", "r²SCAN+U DFPT permittivity and Born charges with their ground state (20 atoms, 80 k-points, 6×6×6 k-mesh for the field's response in a reduced basis): 5.6 min on 16 vCPUs (AMD EPYC).", "phono3py and FourPhonon, phonon Boltzmann transport with three-phonon scattering and randomly sampled four-phonon processes, after a fit of force constants to given forces (20 atoms, 441 three-phonon q-points): 4.4 min on 16 vCPUs (Intel Xeon).", "Together these used 13 vCPU-hours."]}}